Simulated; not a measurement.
{"formula": "GdTi2O5", "space_group": "Pbam", "property": "orbital make-up of the electronic states", "method": {"name": "r²SCAN+U (U = 1.4 eV on Ti), with Löwdin's projections of the states", "program": "our DFT code", "known_error": "In our tests on eleven compounds of Cr to Ni, VASP's U, which acts on other orbitals than our DFT code's, gave the d states 1 to 9 points more of the valence edge, in one made the lowest empty state another band's, and moved the d states' centre up by up to 0.4 eV and the anion's p down by up to 0.6 in the five where those were compared, while another choice of orbitals often changes a share by 10 to 60% of itself."}, "notes": ["Our DFT code projects the states on free atoms' orbitals, made orthogonal by Löwdin's method, and our own script averages over energy, so counts and shares are approximate.", "A shell's centre is the mean energy of the middle 80% of its filled states, over all its element's atoms, and its marks are the means around their 10% and 90% points. Its count includes its share of the bonds, so a formally empty shell has one too.", "What a shell has below the lowest energy that is counted, as in the 2s bands of N, O and F, is left out, so its count can be short.", "r²SCAN puts Gd's filled 4f states about 3 eV too high, and its empty ones too low.", "Energies are from the valence-band top, and states are counted down to −12 eV. A shell may have gaps between its marks, so its centre is a mean and needn't be a level. Weight in a distant band can pull a mark far out, and the centre too.", "The U lowers the filled states of the shell that it acts on and raises the empty ones, so these figures depend on its size.", "The shares of the highest filled and the lowest empty state are means over any states that are degenerate with them. Those within 0.3 eV can differ, since a flatter band nearby can outweigh that state.", "The rest of the states lies in shells that aren't named, such as most elements' outer s, or in no orbital, as between the atoms. Most metals' empty p shells aren't projected on, so their neighbours' counts and shares take in part of that weight.", "The d shell of Gd is wide enough to take in part of the neighbours' states, so its weight in the filled states can be too high.", "These states are calculated without spin–orbit coupling, which would split Gd 4f.", "The remaining notes are on the crystal's structure and ground state.", "In our tests on oxides, the gap in r²SCAN with a U missed measured ones by 0.5 eV on average, and was about as often too wide as too narrow.", "r²SCAN+U can choose the wrong magnetic order, or give one to a crystal that really has none."], "caution": "The crystal's structure or ground state is in some doubt; see the notes after the results.", "structure": {"cell": {"a": 7.611, "b": 8.592, "c": 5.857}, "sites": [["Gd", "4g", 0.1439, 0.331, 0], ["Ti", "4e", 0, 0, 0.2474], ["Ti", "4h", 0.1161, 0.6456, 0.5], ["O", "4f", 0, 0.5, 0.2822], ["O", "4g", 0.1732, 0.0593, 0], ["O", "4h", 0.1633, 0.087, 0.5], ["O", "8i", 0.1088, 0.7905, 0.2501]], "relaxed_in": "r²SCAN+U (U = 1.4 eV on Ti)", "starting_structure": "a guess, made by putting other elements into another crystal's structure, and relaxing or resizing it with learned potentials"}, "values": {"filled_shells": {"Gd 5d": {"electrons_per_atom": 1.1, "centre_eV": -5.64, "lower_mark_eV": -7.0, "upper_mark_eV": -4.2}, "Gd 4f": {"electrons_per_atom": 7.1, "centre_eV": -5.61, "lower_mark_eV": -5.9, "upper_mark_eV": -5.0}, "Ti 3d": {"electrons_per_atom": 2.0, "centre_eV": -5.02, "lower_mark_eV": -7.0, "upper_mark_eV": -0.1}, "O 2p": {"electrons_per_atom": 4.9, "centre_eV": -5.26, "lower_mark_eV": -6.9, "upper_mark_eV": -3.8}}, "shares_within_0.3_eV_of_the_valence_band_top_percent": {"Ti 3d": 83, "O 2p": 13, "Gd 5d": 2, "Gd 4f": 1, "the rest": 2}, "shares_within_0.3_eV_of_the_conduction_band_bottom_percent": {"Ti 3d": 82, "Gd 4f": 6, "O 2p": 6, "Gd 5d": 3, "the rest": 2}, "shares_of_the_highest_filled_state_percent": {"Ti 3d": 83, "O 2p": 13, "Gd 5d": 1, "Gd 4f": 1, "the rest": 2}, "shares_of_the_lowest_empty_state_percent": {"Ti 3d": 84, "Gd 5d": 5, "O 2p": 5, "Gd 4f": 3, "the rest": 3}}, "ground_state": {"method": "r²SCAN+U", "program": "our DFT code", "energy_above_hull_meV_per_atom": 0, "magnetic_order": "antiferromagnetic", "kind_of_order_is_decided_in_this_method": false}, "notes_on_the_results": {"notes": ["The remaining notes are on the crystal's structure and ground state.", "The magnetic order is undecided, since the lowest states are too close to rank with confidence.", "The electrons with a U may settle in several states, and this is the lowest that a search found in this cell."]}, "run_times": {"this_property": ["Our DFT code, r²SCAN+U single point with density of states (32 atoms, 80 k-points, 560-point k-mesh for the density of states, spin-polarised): 6.7 min on 16 vCPUs (AMD EPYC)."]}}